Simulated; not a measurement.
{"formula": "Ca2SiO4", "space_group": "P2_1/c", "property": "band gap", "method": {"name": "HSE06, without phonons or spin–orbit coupling, but for the values that name the coupling", "program": "dft"}, "notes": ["The remaining notes are on the crystal's structure and ground state.", "A crystal with this formula and space group has been made, but this one began from another, predicted structure, and needn't have the same arrangement of atoms."], "structure": {"cell": {"a": 5.721, "b": 8.221, "c": 9.109, "beta": 118.4}, "sites": [["Ca", "4e", 0.0832, 0.1573, 0.3729], ["Ca", "4e", 0.3524, 0.0124, 0.1357], ["Si", "4e", 0.2573, 0.694, 0.9625], ["O", "4e", 0.0152, 0.6802, 0.4344], ["O", "4e", 0.1691, 0.6037, 0.7863], ["O", "4e", 0.2877, 0.5611, 0.1034], ["O", "4e", 0.4759, 0.1936, 0.9771]], "relaxed_in": "r²SCAN", "starting_structure": "a calculated one from the Materials Project"}, "values": {"band_gap_eV": 6.51, "gap_type": "direct", "valence_top_at": "Γ", "conduction_bottom_at": "Γ", "least_direct_gap_eV": 6.51, "band_gap_with_spin_orbit_eV": 6.51}, "ground_state": {"method": "r²SCAN", "program": "dft", "energy_above_hull_meV_per_atom": 7, "band_gap_eV": 5.46, "magnetic_order": "none"}, "notes_on_the_results": {"notes": ["Spin–orbit coupling doesn't change the gap in r²SCAN on this structure, and so is taken not to change HSE06's.", "The remaining notes are on the crystal's structure and ground state.", "The crystal lies 7 meV per atom above another structure of this formula, a measured one (COD 9014595) in space group Pnma."], "on_the_method": {"known_error": "In our tests on 19 crystals other than halides to which it gave over 6 eV, HSE06 missed the measured gap, mostly an edge of absorption, by 0.65 eV on average, and was usually too narrow."}}, "run_times": {"this_property": ["HSE06 single point with band energies (28 atoms, 16 k-points, bands at 5 k-points): 31 s on 16 vCPUs (AMD EPYC).", "r²SCAN+SOC single point with band energies (28 atoms, 24 k-points, with a search for the band edges over many further k-points): 29 s on 16 vCPUs (AMD EPYC).", "Together these used 16 vCPU-minutes.", "Of these, the runs added for a study of the band edges with spin–orbit coupling (methods run: r²SCAN+SOC) used 7.7 vCPU-minutes.", "A calculation may also rest on runs that weren't added for it."]}}